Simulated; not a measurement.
{"formula": "KHfS2F", "space_group": "P2_1/m", "property": "point defect", "of": {"defect": "S vacancy", "site": ["S", "2e", 0.657, 0.25, 0.3662]}, "method": {"name": "DD-RSH-CAM supercell at one k-point, with the atoms held where r²SCAN left them after a search in PBEsol, and corrected for its size", "program": "VASP 6.6.1, with our DFT code for the band gap and the permittivities, and pydefect 0.10.1 for the correction", "known_error": "Seven anion vacancies' levels were 0.2 eV from measured ones on average."}, "notes": ["The remaining notes are on the crystal's structure and ground state.", "The gap in r²SCAN is typically 20 to 30% too narrow, by our tests."], "caution": "Some of these results are doubtful; see the notes after them.", "structure": {"cell": {"a": 7.565, "b": 3.702, "c": 8.61, "beta": 107.87}, "sites": [["K", "2e", 0.203, 0.25, 0.3039], ["Hf", "2e", 0.3259, 0.25, 0.8231], ["S", "2e", 0.657, 0.25, 0.3662], ["S", "2e", 0.6822, 0.25, 0.9657], ["F", "2e", 0.0506, 0.25, 0.7591]], "relaxed_in": "r²SCAN", "starting_structure": "a guess, made by putting other elements into another crystal's structure, and relaxing or resizing it with learned potentials"}, "values": {"host_band_gap_eV": 3.7, "stable_charges": null, "transition_levels": [{"charges": "+2/+1", "above_valence_band_eV": null, "below_conduction_band_eV": null}, {"charges": "+1/0", "above_valence_band_eV": null, "below_conduction_band_eV": null}]}, "ground_state": {"method": "r²SCAN", "program": "our DFT code", "energy_above_hull_meV_per_atom": 0, "magnetic_order": "none"}, "notes_on_the_results": {"notes": ["Charges from +2 to 0 were calculated, in a supercell of 50 atoms whose images lie 10.3 Å apart. There, at one mean-value k-point, away from Γ, VASP relaxed six defect structures with PBEsol, and then, with r²SCAN, the best at each charge that the defect held. A relaxation stops, often at its first step in the second functional, once it is predicted to gain under 4 meV more in the first or 8 meV in the second, and that gain is counted. One that runs out of steps may have up to 50 meV left. The size correction (after Kumagai and Oba) uses a static permittivity of 6 to 27 by axis. Of two sites it is on the one that is lowest at a charge of +2, by 0.41 eV in PBEsol. Its other charges were started only there, and on another site its levels may differ.", "VASP then ran DD-RSH-CAM on two of the defect's structures and on the perfect cell, with the atoms held. Those are the states that were stable in r²SCAN or might become so, and the hybrid hasn't tested any other charge. The valence-band top is the perfect cell's highest level, moved by r²SCAN's step from its k-point to the true top, and the gap of 3.7 eV is DD-RSH-CAM's by our DFT code. These values leave out spin–orbit coupling, which hardly changes the ground state's gap. DD-RSH-CAM's share of exact exchange falls from 100% at short range to 24% at long range, which is the inverse of the crystal's electronic permittivity, and is half way between at 0.4 Å. Where a band edge is made of d levels whose shell isn't full, DD-RSH-CAM's gap can be far too wide: by 1 to 3 eV in the monoxides from MnO to NiO (Liu et al., 2020, J. Phys.: Condens. Matter 32, 015502). In our tests it is 0.7 eV too wide in TiO₂, whose shell is empty, and in LiCoO₂, whose cobalt has no moment, it is 6.5 eV where HSE06 gives 4.2.", "As the Fermi level rises through the gap, the defect's charge seems to go from +2 to +1, then 0. (+2/+1) isn't settled: at a charge of +1, no state was found that holds its electron, but with a calculated band mass of 0.74 free-electron masses that would be bound too tightly for a hydrogen-like model. (+1/0) isn't settled: at a charge of +1, no state was found that holds its electron, but with a calculated band mass of 0.74 free-electron masses that would be bound too tightly for a hydrogen-like model. It isn't known whether the defect can turn negative.", "Counting from the valence-band top, the study from r²SCAN's energies, in HSE06's gap of 2.7 eV, has (+2/+1) not settled; (+1/0) not settled. Not all of that study's levels are settled.", "At a charge of +2, its 2 nearest Hf (at first 2.50 Å away) move about 0.4 Å outwards.", "In DD-RSH-CAM some of the charge is in a band at a charge of +1, so that state is left out.", "These further numbers aren't settled. A state at a charge of +1 isn't counted, since some of the charge is in a band. If it is counted, then by DD-RSH-CAM's own states, at +2 and +1, (+2/+1) lies 0.69 eV below the conduction-band bottom. The energy of so spread an electron depends on the cell. At its one k-point, the perfect crystal's lowest empty level lies 0.15 eV above the conduction-band bottom, and the electron gains up to 0.41 eV by exchange with itself.", "The study in r²SCAN has these doubts, which the hybrid hasn't tested. With the Fermi level at the valence-band top, F on S's site and a distant vacancy of F together cost 0.6 eV less, so there this vacancy may turn into such a pair."]}, "run_times": {"this_property": ["Our DFT code, r²SCAN DFPT permittivity and Born charges with their ground state (10 atoms, 72 k-points, further k-points of its own for the field's response): 34 s on 16 vCPUs (AMD EPYC).", "Our DFT code, RPA@r²SCAN dielectric matrix at one q-point with its ground state (10 atoms, 3 k-points, 957 empty bands, 150 eV screening cutoff): 10 s on 16 vCPUs (AMD EPYC).", "Our DFT code, DD-RSH-CAM single point (10 atoms, 48 k-points): 2.0 min on 16 vCPUs (Intel Xeon).", "Our DFT code, DD-RSH-CAM's screened stand-in single point with band energies (10 atoms, 48 k-points, bands at 2 k-points): 1.8 min on 16 vCPUs (Intel Xeon).", "Our DFT code, r²SCAN single point (10 atoms, 36 k-points): 15 s on 4 vCPUs (Intel Xeon).", "Our DFT code, HSE06 single point with band energies (10 atoms, 48 k-points, bands at 2 k-points): 1.9 min on 16 vCPUs (Intel Xeon).", "Our DFT code, r²SCAN single point with band energies (10 atoms, 80 k-points, bands at 4 k-points): 20 s on 4 vCPUs (Intel Xeon).", "Our DFT code, r²SCAN DFPT Γ-point phonons, permittivity and Born charges with their ground state (10 atoms, 72 k-points, further k-points of its own for the field's response): 42 s on 16 vCPUs (AMD EPYC).", "pydefect, finite-size charge corrections, 7 runs: 2 to 3 s each on 4 vCPUs, summing to 15 s.", "Its runs, timed or not, include those on the perfect crystal, and the semilocal search for the defect's structures."]}}